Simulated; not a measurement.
{"material": "amorphous C₉₅H₅ at 3.457 g/cm³", "family": "covalent amorphous films", "design": {"base": "C", "second": "H", "second_percent": 5, "third": null, "third_percent": 0, "fourth": null, "fourth_percent": 0, "packing": 102}, "nominal_atomic_percent": {"C": 95.0, "H": 5.0}, "method": "One cell of this glass, which learned potentials quenched from the melt and DFT then relaxed. One cell's values scatter about the glass's. Springs hindered gas molecules from forming while it was hot, and where there is Si they also hinder any O from bonding to C or H. The density is an input. So fast a quench leaves far more dangling bonds than a real film has, and the composition may really crystallise or unmix. VASP then calculated the cells in r²SCAN+rVV10 at one k-point, without spin. A cell counts as relaxed if no force is over 0.15 eV/Å. A learned potential proposes how the ions follow a strain or a field, and directions in which it slides are pinned. That can leave one cell's modulus a fifth too high. The moduli are Voigt's averages, an upper bound. Neighbours are counted within 0.4 Å of the sum of their covalent radii but not across four-membered rings, and their means are over the atoms other than hydrogen. The mean bond length averages each kind of bond's median, and leaves out bonds to hydrogen. The formation energy is from the elements' crystals and molecules, whose runs had their own cutoff and k-meshes, with no correction. The electrons' responses are plain r²SCAN's. The spectrum is of independent electrons on a finer mesh, with the empty bands raised by HSE06's shift. The index is at 633 nm, from ε∞ in a finite field, with that spectrum's dispersion. A defect's absorption can pull a cell's index below √ε∞.", "check_against_measurements": {"summary": "Against measurements on deposited films, at their measured densities, this method's mean error, and its root-mean-square error in a change, were: Young's modulus 15% high and 31% (9 cases, and 4 with no value); index 31% high and 76% (10 cases, and 7 with no value); dielectric constant κ 4% low and 23% (13 cases, and 1 with no value). Over amorphous materials of all sorts, they were 1% high and 2% for 50 bond lengths, and 1% high and 13% for 53 coordination numbers. The index did no better than predicting no change. No formation energy or thermal conductivity was compared.", "properties": {"Young's modulus": {"bar": "missed, with an error in a change of 31%, against a bar of 22% and 143% for predicting no change", "least_change_taken_as_resolved": "37%"}, "dielectric constant κ": {"bar": "missed, with an error in a change of 23%, against a bar of 15% and 40% for predicting no change", "least_change_taken_as_resolved": "27%"}, "mean bond length": {"bar": "missed, with an error in a change of 2.7% among films, against a bar of 2% and 22% for predicting no change", "least_change_taken_as_resolved": "4%"}, "mean coordination number": {"bar": "missed, with an error in a change of 13% (15% among films), against a bar of 10% and 69% for predicting no change", "least_change_taken_as_resolved": "17%"}}, "failed": {"refractive index": "an error in a change of 76%, against a bar of 3.5% and 18% for predicting no change"}}, "atoms_in_the_cell": {"C": 97, "H": 4}, "density_g_per_cm3": 3.457, "youngs_modulus_gpa": 1023.164, "mean_coordination": 3.979, "mean_bond_length_angstrom": 1.528, "formation_energy_ev_per_atom": 0.488, "pressure_gpa": 23.278, "bulk_modulus_gpa": 462.574, "shear_modulus_gpa": 452.187, "hse06_gap_between_levels_at_gamma_ev": 0.538, "failures": ["It gave no response to a field. The electrons didn't reach self-consistency."], "structure_from_the_learned_potential": {"cubic_cell_side_angstrom": 8.25, "positions_angstrom": {"C": [[7.878, 0.59, 5.82], [2.25, 3.244, 8.064], [2.109, 1.408, 4.729], [2.465, 7.334, 4.85], [2.858, 6.33, 3.906], [7.575, 1.313, 2.783], [4.352, 6.443, 7.822], [1.675, 5.907, 3.221], [5.877, 8.032, 3.747], [5.404, 3.65, 0.848], [0.103, 2.022, 5.901], [7.175, 2.57, 3.566], [1.566, 1.831, 6.135], [0.108, 8.068, 4.608], [4.877, 1.12, 3.676], [4.902, 0.545, 8.094], [1.205, 7.042, 2.305], [0.088, 6.633, 5.141], [5.702, 5.069, 0.922], [0.878, 3.173, 0.56], [0.715, 6.703, 6.497], [5.374, 0.558, 1.305], [7.864, 4.769, 1.997], [2.743, 4.586, 0.201], [7.488, 8.043, 8.131], [0.589, 5.608, 4.133], [7.118, 6.969, 1.117], [2.646, 5.427, 6.153], [7.912, 7.08, 2.413], [4.268, 1.821, 7.603], [6.711, 5.434, 4.068], [3.72, 6.93, 2.829], [4.689, 3.725, 3.505], [6.933, 6.335, 5.271], [7.519, 4.993, 7.703], [3.569, 3.255, 5.873], [7.77, 1.025, 0.528], [3.361, 5.277, 4.839], [2.013, 3.671, 3.776], [6.392, 0.494, 5.956], [0.308, 8.048, 7.008], [6.699, 2.957, 1.159], [2.121, 6.784, 6.183], [3.413, 3.846, 4.416], [5.658, 7.269, 1.538], [2.006, 0.999, 0.285], [1.973, 4.545, 2.533], [7.533, 2.574, 7.041], [1.511, 5.426, 0.362], [7.771, 3.435, 8.163], [3.073, 2.076, 0.281], [1.678, 0.653, 7.121], [7.078, 3.592, 2.42], [5.69, 2.397, 4.102], [3.62, 7.994, 5.487], [2.162, 3.16, 6.564], [1.367, 2.323, 3.75], [6.732, 1.445, 1.423], [5.436, 4.748, 5.971], [4.817, 7.049, 5.628], [4.288, 3.535, 1.969], [6.019, 7.603, 5.1], [6.444, 5.645, 6.598], [4.714, 5.666, 5.029], [5.342, 5.473, 3.691], [4.268, 1.041, 2.273], [4.22, 1.934, 5.974], [3.162, 8.25, 2.257], [5.213, 6.922, 2.965], [1.445, 4.463, 6.186], [7.076, 5.488, 0.825], [3.565, 2.258, 1.744], [3.571, 5.186, 7.364], [2.046, 6.675, 1.08], [3.706, 1.08, 4.871], [6.226, 2.631, 6.796], [2.71, 7.99, 0.798], [5.109, 3.091, 7.689], [0.641, 5.398, 7.295], [7.749, 5.733, 3.11], [7.403, 8.215, 3.364], [4.799, 6.19, 0.912], [6.083, 8.15, 7.34], [2.842, 7.962, 6.785], [3.239, 4.614, 1.682], [0.864, 1.421, 2.507], [5.486, 6.779, 6.989], [0.935, 4.417, 1.478], [4.436, 4.109, 6.8], [1.712, 0.134, 2.814], [0.101, 2.825, 4.557], [1.571, 0.1, 4.296], [0.89, 4.249, 4.752], [5.686, 1.926, 5.666], [0.828, 1.643, 0.982], [3.528, 6.041, 1.678], [3.704, 7.79, 7.966]], "H": [[6.189, 4.148, 2.659], [5.957, 3.998, 5.425], [2.666, 2.328, 2.314], [6.994, 4.47, 4.45]]}}, "structure_relaxed_by_dft": {"cubic_cell_side_angstrom": 8.25, "positions_angstrom": {"C": [[7.884, 0.571, 5.817], [2.246, 3.246, 8.057], [2.108, 1.406, 4.731], [2.466, 7.336, 4.853], [2.862, 6.331, 3.908], [7.574, 1.304, 2.75], [4.34, 6.439, 7.82], [1.679, 5.91, 3.224], [5.881, 8.04, 3.743], [5.396, 3.661, 0.853], [0.101, 1.992, 5.947], [7.181, 2.56, 3.564], [1.569, 1.819, 6.139], [0.107, 8.065, 4.6], [4.88, 1.125, 3.674], [4.897, 0.539, 8.094], [1.21, 7.04, 2.309], [0.089, 6.633, 5.131], [5.701, 5.081, 0.898], [0.885, 3.187, 0.582], [0.712, 6.687, 6.491], [5.378, 0.572, 1.3], [7.856, 4.783, 1.995], [2.737, 4.589, 0.194], [7.472, 8.044, 8.122], [0.582, 5.607, 4.131], [7.135, 7.007, 1.102], [2.647, 5.424, 6.153], [7.919, 7.09, 2.41], [4.268, 1.82, 7.61], [6.708, 5.44, 4.067], [3.717, 6.933, 2.831], [4.679, 3.733, 3.488], [6.929, 6.336, 5.265], [7.512, 4.96, 7.689], [3.565, 3.257, 5.874], [7.735, 1.16, 0.356], [3.361, 5.275, 4.838], [2.007, 3.671, 3.779], [6.393, 0.492, 5.956], [0.306, 8.031, 7.006], [6.691, 2.982, 1.168], [2.122, 6.78, 6.181], [3.407, 3.842, 4.417], [5.664, 7.28, 1.541], [2.005, 1.003, 0.283], [1.967, 4.55, 2.537], [7.548, 2.331, 7.258], [1.503, 5.422, 0.355], [7.752, 3.43, 8.193], [3.074, 2.077, 0.279], [1.682, 0.644, 7.12], [7.082, 3.599, 2.433], [5.694, 2.4, 4.091], [3.621, 7.996, 5.488], [2.16, 3.155, 6.561], [1.352, 2.317, 3.76], [6.728, 1.472, 1.4], [5.438, 4.739, 5.959], [4.814, 7.046, 5.625], [4.277, 3.546, 1.96], [6.02, 7.603, 5.095], [6.439, 5.63, 6.59], [4.714, 5.666, 5.024], [5.34, 5.484, 3.687], [4.267, 1.049, 2.266], [4.223, 1.935, 5.979], [3.159, 0.007, 2.254], [5.209, 6.924, 2.966], [1.445, 4.459, 6.186], [7.088, 5.498, 0.804], [3.563, 2.265, 1.738], [3.571, 5.186, 7.361], [2.051, 6.671, 1.078], [3.708, 1.088, 4.874], [6.232, 2.595, 6.848], [2.704, 7.993, 0.796], [5.115, 3.097, 7.696], [0.64, 5.377, 7.28], [7.751, 5.743, 3.108], [7.406, 8.217, 3.354], [4.793, 6.202, 0.914], [6.082, 8.141, 7.338], [2.845, 7.959, 6.784], [3.23, 4.611, 1.673], [0.859, 1.413, 2.495], [5.477, 6.772, 6.985], [0.934, 4.433, 1.477], [4.434, 4.108, 6.792], [1.713, 0.137, 2.816], [0.08, 2.816, 4.589], [1.571, 0.099, 4.295], [0.887, 4.244, 4.757], [5.699, 1.937, 5.677], [0.837, 1.67, 0.981], [3.511, 6.045, 1.674], [3.703, 7.79, 7.966]], "H": [[6.196, 4.102, 2.707], [5.934, 3.974, 5.414], [2.66, 2.341, 2.309], [6.98, 4.468, 4.427]]}}, "run_times": ["melt and quenches on learned NEPs in LAMMPS, and an anneal on PET-MAD-S 1.6, 6 runs (101 to 106 atoms): 7,143 to 7,584 s each on 4 vCPUs (AMD EPYC).", "r²SCAN+rVV10 relaxation in VASP, 6 runs (101 to 106 atoms): 232 to 1,018 s each on 16 vCPUs (AMD EPYC, Intel Xeon).", "r²SCAN response to a field in VASP (106 atoms): 2,094 s on 16 vCPUs (AMD EPYC).", "a step, with no result: 1,890 s on 16 vCPUs (Intel Xeon).", "r²SCAN+rVV10 elastic constants in VASP, 5 runs (101 to 106 atoms): 493 to 1,128 s each on 16 vCPUs (AMD EPYC, Intel Xeon).", "HSE06 levels in VASP, 4 runs (101 to 106 atoms): 135 to 406 s each on 16 vCPUs (AMD EPYC, Intel Xeon).", "r²SCAN optical spectrum in VASP, 4 runs (101 to 106 atoms): 332 to 709 s each on 16 vCPUs (AMD EPYC, Intel Xeon).", "r²SCAN response to a field in VASP, with no result, 3 runs: 28 to 1,668 s each on 16 vCPUs (AMD EPYC, Intel Xeon).", "r²SCAN+rVV10 elastic constants in VASP, with no result: 336 s on 16 vCPUs (AMD EPYC)."]}